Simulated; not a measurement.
{"formula": "Y2MnRu2", "space_group": "Immm", "property": "magnetic moments under pressure", "method": {"name": "r²SCAN, from cells of slightly less and more volume with the shape and atoms relaxed, at 0 K", "program": "dft", "known_error": "In our tests of r²SCAN on three strongly magnetic metals, the net moment's fall with pressure was within 12% of the measured one in two of them, but three times too small in YFe₂, and in 29 crystals whose d ln m/d ln V was 1 or more, another meta-GGA found no magnetic order in half, and typically differed by a factor of two in the rest."}, "notes": ["The remaining notes are on the crystal's structure and ground state.", "r²SCAN can give a metal moments that are too large, or that the real one lacks, and can choose the wrong order."], "caution": "Some of these results are doubtful; see the notes after them.", "values": {"log_moment_slope_with_log_volume": null, "hydrostatic_bulk_modulus_GPa": 101}, "structure": {"cell": {"a": 4.224, "b": 5.608, "c": 8.478}, "sites": [["Y", "4i", 0, 0, 0.2942], ["Mn", "2b", 0, 0.5, 0.5], ["Ru", "4g", 0, 0.2752, 0]], "relaxed_in": "r²SCAN", "starting_structure": "a calculated one from the Alexandria database"}, "ground_state": {"method": "r²SCAN", "program": "dft", "energy_above_hull_meV_per_atom": 13, "magnetic_order": "antiferromagnetic"}, "notes_on_the_results": {"notes": ["With 2% less and more volume (steps of 0.02 in ln V), and the shape and atoms relaxed, in the same magnetic order, the pressure changes by +2.18 and −1.84 GPa, which is a bulk modulus of 101 GPa. Each 1% of volume changes a by 0.42%, b by 0.08% and c by 0.50%.", "The integral of the spin density's size, which is 1.00 μB per atom, changes by −0.72% when squeezed and by +4.12% when stretched. Those make no single slope, as where the spin state changes. The squeezed side alone gives a d ln m/d ln V of 0.36 and the stretched side 2.06, and neither counts as a result."]}, "run_times": {"this_property": ["r²SCAN relaxation in a fixed cell, 7 runs (10 atoms, 486 k-points, spin-polarised): from 27 s (1 step) to 4.4 min (5 steps) on 16 vCPUs (AMD EPYC), summing to 15 min."]}}